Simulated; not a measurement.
{"formula": "YTaN2", "space_group": "P6_3/mmc", "property": "electric field gradients and quadrupole couplings", "method": {"name": "r²SCAN", "program": "dft", "known_error": "In our tests on 74 crystals, 83 quadrupole couplings of various elements lay typically 10% from the measured ones, and within 25% four times in five, though small ones can be far off."}, "notes": ["The gradients are for atoms at rest. Vzz is the tensor's principal value of largest size. A coupling is the size of eQVzz/h, for the isotope's tabulated quadrupole moment Q (Stone, IAEA, INDC(NDS)-0833, 2021).", "Spin–orbit coupling is left out, which can move the gradients at and beside Ta. In our tests it moved some heavy elements' by next to nothing, and Bi's in Bi₂Se₃ by over half."], "caution": "Some of these results are doubtful; see the notes after them.", "structure": {"cell": {"a": 3.171, "c": 11.07}, "sites": [["Y", "2a", 0, 0, 0], ["Ta", "2c", "1/3", "2/3", 0.25], ["N", "4f", "1/3", "2/3", 0.6331]], "relaxed_in": "r²SCAN", "starting_structure": "a guess, made by putting other elements into another crystal's structure, and relaxing or resizing it with learned potentials"}, "values": {"sites": {"Y": {"Vzz_1e21_V_per_m2": -4.72, "asymmetry": 0.0}, "Ta": {"Vzz_1e21_V_per_m2": 1.43, "asymmetry": 0.0, "isotope": "181Ta", "quadrupole_coupling_size_MHz": 109, "highest_NQR_line_MHz": 23.5}, "N": {"Vzz_1e21_V_per_m2": -1.37, "asymmetry": 0.0, "Vzz_axis": "along c", "isotope": "14N", "quadrupole_coupling_size_MHz": 0.679, "highest_NQR_line_MHz": 0.509}}}, "ground_state": {"method": "r²SCAN", "program": "dft", "energy_above_hull_meV_per_atom": 24, "magnetic_order": "none"}, "notes_on_the_results": {"notes": ["By Löwdin's projections, N's p orbital along the axis of Vzz holds 1.43 electrons, and the two across it 1.40 each on average. These counts move charge from anions to cations, so they compare only between sites with like neighbours, and to about 0.03 electron. In our tests an imbalance of under 0.2 electron followed the gradient poorly.", "At Y and Ta, a coarser mesh of k-points may change the gradient by up to a quarter, or by 0.04 × 10²¹ V/m² where it is small.", "The remaining notes are on the crystal's structure and ground state.", "The ground state's bands, in r²SCAN, touch or overlap only slightly, and that functional can close a real gap."]}, "run_times": {"this_property": ["r²SCAN single point with electric field gradients (8 atoms, 5,408 k-points): 11 s on 16 vCPUs (AMD EPYC).", "r²SCAN single point with electric field gradients (8 atoms, 2,400 k-points): 14 s on 4 vCPUs (AMD EPYC).", "r²SCAN single point (8 atoms, 1,280 k-points): 12 s on 4 vCPUs (AMD EPYC).", "Together these used 4.7 vCPU-minutes."]}}